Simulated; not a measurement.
{"formula": "Fr3H2Cl", "space_group": "P-3m1", "property": "spin–orbit splittings at the band edges", "method": {"name": "r²SCAN with spin–orbit coupling", "program": "dft", "known_error": "In our tests on 11 semiconductors with no atom heavier than tellurium, r²SCAN's split-off energies were typically 5% under the measured ones (in Carrier and Wei, arXiv:cond-mat/0403409), while its gaps are usually too narrow, and its spin splittings have had only one test against measurement (Sakano et al., arXiv:1205.3005)."}, "notes": ["The bands, and so the gap, were made self-consistent with spin–orbit coupling, with no atom moved.", "The crystal has an inversion, which with time reversal keeps every level twofold, so no band's spins are split.", "The remaining notes are on the crystal's structure and ground state.", "Nearly all the compounds of Fr from which the hull is built are copies of like elements' compounds, so a missing competing phase is likelier than usual.", "The gap in r²SCAN+rVV10 is typically 20 to 30% too narrow, by our tests."], "values": {"r²SCAN_gap_without_the_coupling_eV": 2.75, "r²SCAN_gap_with_the_coupling_eV": 2.73, "valence_top_at": "M", "conduction_bottom_at": "Γ", "valence_spin_splitting_meV": 0, "valence_spin_splitting_coefficient_α_eV_Å": 0, "conduction_spin_splitting_meV": 0, "conduction_spin_splitting_coefficient_α_eV_Å": 0}, "structure": {"cell": {"a": 4.671, "c": 11.607}, "sites": [["Fr", "1a", 0, 0, 0], ["Fr", "2d", "1/3", "2/3", 0.3086], ["H", "2d", "1/3", "2/3", 0.8454], ["Cl", "1b", 0, 0, 0.5]], "relaxed_in": "r²SCAN+rVV10", "starting_structure": "a guess, made by putting other elements into another crystal's structure, with its cell estimated from like compounds, by learned potentials and a fit to DFT's volumes"}, "ground_state": {"method": "r²SCAN+rVV10", "program": "dft", "energy_above_hull_meV_per_atom": 22, "magnetic_order": "none"}, "notes_on_the_results": {"notes": ["Without the coupling, neither edge is a threefold level that lies clear of the other bands, so no split-off energy is given."]}, "run_times": {"this_property": ["r²SCAN single point, 2 runs (6 atoms): 8 s (50 k-points) and 15 s (243 k-points) on 4 vCPUs (Intel Xeon).", "r²SCAN single point with band energies, 2 runs (6 atoms, 50 k-points): 11 s (bands at 19 k-points) and 17 s (bands at 52 k-points) on 4 vCPUs (Intel Xeon).", "r²SCAN+SOC single point with band energies (6 atoms, 50 k-points, with a search for the band edges over many further k-points): 30 s on 16 vCPUs (AMD EPYC).", "Together these used 11 vCPU-minutes."]}}